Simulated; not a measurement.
{"formula": "YCu5Zn7", "space_group": "Imm2", "property": "relaxed structure and formation energy", "method": {"name": "r²SCAN", "program": "dft", "known_error": "On alloys and other crystals with few anions or none in our tests, it missed measured formation enthalpies by 0.05 eV per atom and volumes by 1.5% on average. Its competing phases and elements may have used any of our builds. Put on one zero, their energies agreed within 0.13 meV per atom in nine of ten, but about one magnetic run in fifty ended in another state."}, "notes": ["A learned potential took the relaxation's first steps, and DFT finished it. No distortion of lower symmetry was looked for, except any that an order of spins or orbitals brings, so the crystal may be unstable against one.", "The hull is built from a list of measured and predicted phases of these elements, in the same method. Most of those were relaxed by a learned potential and then loosely by DFT, which in a few left the potential's cell as it was.", "In our tests the cohesive energies of 22 transition metals missed by 0.4 eV per atom on average, and a compound carries its elements' errors in proportion.", "The states at the Fermi level are averaged over about 0.1 eV.", "A label such as Cu1 counts that element's sites, in the structure's order.", "The formation energy is relative to hcp Y (ferromagnetic in r²SCAN, unlike the real metal; the moments lower that metal by about 40 meV per Y atom), fcc Cu and hcp Zn.", "Our list of phases has no other structure of this formula, so none was compared."], "structure": {"cell": {"a": 4.885, "b": 8.679, "c": 8.62}, "sites": [["Y", "2a", 0, 0, 0], ["Cu", "2b", 0, 0.5, 0.2844], ["Cu", "8e", 0.2494, 0.2498, 0.7584], ["Zn", "2a", 0, 0, 0.3529], ["Zn", "2a", 0, 0, 0.6553], ["Zn", "2b", 0, 0.5, 0.7278], ["Zn", "4d", 0, 0.285, 0.506], ["Zn", "4d", 0, 0.3508, 0.0123]], "relaxed_in": "r²SCAN", "before_relaxation": {"source": "a calculated one from the Alexandria database", "space_group": "Imm2", "cell": {"a": 4.973, "b": 8.802, "c": 8.717}, "sites": [["Y", "2a", 0, 0, 0], ["Cu", "2b", 0, 0.5, 0.2866], ["Cu", "8e", 0.2494, 0.2497, 0.7587], ["Zn", "2a", 0, 0, 0.3512], ["Zn", "2a", 0, 0, 0.6562], ["Zn", "2b", 0, 0.5, 0.7261], ["Zn", "4d", 0, 0.2878, 0.5062], ["Zn", "4d", 0, 0.3493, 0.0128]]}}, "values": {"formation_energy_eV_per_atom": -0.209, "energy_above_hull_meV_per_atom": 20, "cohesive_energy_eV_per_atom": 2.82, "band_gap_eV": 0.0, "states_at_fermi_level_per_eV_per_atom": 0.46, "unenhanced_sommerfeld_coefficient_mJ_per_K2_per_mol_of_atoms": 1.08, "density_g_per_cm3": 7.85, "volume_Å3_per_atom": 14.06, "magnetic_order": "none", "dimensions_of_bonding": 3, "is_polar": true, "nearest_neighbours_Å": {"Cu–Cu": 2.44, "Cu–Zn": 2.48, "Zn–Zn": 2.59, "Y–Zn": 2.97}, "neighbours": {"Y": "10 Zn at 2.97 to 3.13 Å and 10 Cu (2 at 3.07, 4 at 3.24 and 4 at 3.34 Å)", "Cu1": "4 Cu at 2.50 Å, 6 Zn (2 at 2.67 and 4 at 2.68 Å) and 2 Y at 3.07 Å [distorted icosahedron]", "Cu2": "3 Cu (1 at 2.44, 1 at 2.45 and 1 at 2.50 Å), 7 Zn at 2.48 to 2.65 Å and 2 Y at 3.24 and 3.34 Å [icosahedron]", "Zn1": "9 Zn at 2.61 to 3.09 Å, 4 Cu at 2.62 Å and 1 Y at 3.04 Å", "Zn2": "7 Zn (1 at 2.61, 2 at 2.79 and 4 at 3.03 Å), 6 Cu (4 at 2.64 and 2 at 2.68 Å) and 1 Y at 2.97 Å", "Zn3": "4 Cu at 2.50 Å, 6 Zn (4 at 2.67 and 2 at 2.77 Å) and 2 Y at 3.13 Å [distorted icosahedron]", "Zn4": "5 Cu (2 at 2.48, 2 at 2.51 and 1 at 2.67 Å), 5 Zn at 2.67 to 2.80 Å and 2 Y at 3.07 Å [distorted icosahedron]", "Zn5": "8 Zn at 2.59 to 3.09 Å, 5 Cu (2 at 2.60, 2 at 2.65 and 1 at 2.68 Å) and 1 Y at 3.05 Å"}, "lowest_mixture_of_other_formulas": [{"formula": "Y2Cu3Zn14", "space_group": "R-3m", "share_of_atoms": 0.526, "formation_energy_eV_per_atom": -0.3, "structure_is_from": "our own calculations"}, {"formula": "Cu3Zn", "space_group": "Pm-3m", "share_of_atoms": 0.345, "formation_energy_eV_per_atom": -0.076, "structure_is_by_analogy": true}, {"formula": "YCu2Zn3", "space_group": "P6/mmm", "share_of_atoms": 0.129, "formation_energy_eV_per_atom": -0.342, "structure_is_by_analogy": true}], "energy_above_that_mixture_meV_per_atom": 20}, "notes_on_the_results": {"notes": ["The relaxed crystal is itself among the listed phases, one from Alexandria.", "No lower state came from starting with parallel spins."]}, "run_times": {"relaxation_and_ground_state": ["The learned potential PET-MAD, first guess at the structure, which DFT may not use (13 atoms): 11 s on 4 vCPUs (Intel Xeon).", "r²SCAN single point, 4 runs (13 atoms): from 18 s (160 k-points, light settings) to 39 s (160 k-points, spin-polarised, light settings) on 4 vCPUs (AMD EPYC), summing to 1.8 min.", "r²SCAN single point (13 atoms, 500 k-points): 15 s on 16 vCPUs (AMD EPYC).", "r²SCAN relaxation, 2 runs (13 atoms): 17 s (256 k-points, 5 steps) and 22 s (500 k-points, 4 steps) on 16 vCPUs (AMD EPYC).", "r²SCAN single point with band energies (13 atoms, 256 k-points, bands at 228 k-points): 27 s on 16 vCPUs (AMD EPYC).", "Together these used 29 vCPU-minutes."]}}